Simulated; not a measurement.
{"formula": "NaNO2", "space_group": "Imm2", "property": "the optical frequencies, with the atoms that move in each", "method": {"name": "lattice dynamics at Γ, starting from the crystal as relaxed in HSE06+D3", "program": "our DFT code", "run_in": "HSE06+D3", "as_run": ["Our DFT code calculated the vibrations at Γ by perturbation theory in HSE06+D3, for the relaxed crystal."], "in_general": "The harmonic frequencies at the zone centre of the primitive cell are calculated in the ground state's own method and magnetic order, for a metal or an insulator. They leave out the longitudinal shift, anharmonicity and the rest of the zone, so they can't show that a crystal is stable. Against 15 or more crystals' measurements, r²SCAN's and HSE06's highest frequency was typically 2 or 3% off, more if soft. Our DFT code gives the force constants, or VASP the forces on displaced atoms, from which our own scripts take them. The scripts impose the crystal's symmetry and the acoustic sum rule, and find the modes."}, "notes": ["Our DFT code calculated the vibrations at Γ by perturbation theory in HSE06+D3, for the relaxed crystal."], "values": {"lowest_optical_vibration_at_Γ_in_cm⁻¹": 138, "highest_vibration_at_Γ_without_the_longitudinal_shift_in_cm⁻¹": 1436}, "structure": {"cell": {"a": 3.47, "b": 5.364, "c": 5.493}, "sites": [["Na", "2a", 0, 0, 0], ["N", "2a", 0, 0, 0.4646], ["O", "4d", 0, 0.1948, 0.5868]], "relaxed_in": "HSE06+D3", "starting_structure": "a measured one from the Crystallography Open Database"}, "notes_on_the_results": {"notes": ["Optical vibrations at Γ in cm⁻¹, each with the element that has the largest share of its kinetic energy: 138 (100% O), 166 (62% Na), 173 (63% O), 214 (54% O), 217 (67% Na), 259 (52% N), 866 (81% O), 1344 (64% N), 1436 (51% N). In a polar crystal these are the transverse frequencies.", "Each element's frequency in cm⁻¹, if one of its atoms moved in every primitive cell, all in step, with the other atoms held, as a root mean square over sites and directions: Na 163, N 895 and O 629. That leaves out the forces between an atom and its own copies, the nearest 3.5 Å away, so an atom that moved alone could be far faster. The root mean square of all the frequencies at Γ, with the three acoustic ones as zero, is 636 cm⁻¹."]}, "run_times": {"this_calculation": ["Our DFT code, HSE06+D3 DFPT Γ-point phonons with their ground state (4 atoms, 7×7×7 k-mesh): 3.0 min on 16 vCPUs (AMD EPYC)."]}}